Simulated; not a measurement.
{"material": "Pnma Ir₂Si(100) on Cmcm ScGe₂(010)", "family": "joints between two conductors", "design": {"substrate": "ScGe2", "film": "Ir2Si", "fit": 1}, "method": "One abrupt interface between two stoichiometric slabs in vacuum, at 0 K, with the film strained to the substrate. Indices are on the axes of each space group's standard setting. Each crystal was relaxed beforehand in r²SCAN+rVV10 in VASP. The learned potential PET-MAD ranked its faces and endings, and with D3 chose the arrangement, and but for magnetic metals and some other magnets set the film's thinning and inner displacements and each slab's far face, which DFT holds as they are. r²SCAN+rVV10 in our DFT code (PAW, 480 eV, dipole correction) relaxed up to 6 Å on each side of the interface, and the same atoms of each slab alone, for up to three pairs of endings. The values are those of the pair with the highest work of separation less the cost of its two cuts, which is the potential's less what the bare slabs gain in DFT.", "check_against_measurements": {"summary": "The works were compared with published values for 30 pairs. The 6 pairs of solid elements, whose values rest on estimated surface energies, were 0.27 J/m² off (root mean square), but the 24 of a metal on a carbide, nitride or boride, mostly measured as liquid drops and then raised by 28% (the median by which the solid metals' calculated surface energies exceed their liquids' measured surface tensions), were 1.3 J/m² too high on average, and their differences hardly beat predicting none (1.15 against 1.26 J/m²). The work functions of 41 faces, nearly all of elements, were 0.31 eV off, and 0.11 eV too low on average. Works between other compounds, and the distance, are unchecked. About a fifth of the library was added after this comparison: most of its magnets, ordered alloys and semimetals, every crystal of over 24 atoms, and those with Pr, Nd or a noble gas.", "properties": {"work of separation": {"bar": "missed, with an error in a change of 1.18 J/m², against a bar of 0.45 and 1.44 for predicting no change", "least_change_taken_as_resolved": "1.45 J/m²"}, "contact potential": {"bar": "missed, with an error in a change of 0.41 eV, against a bar of 0.30 and 0.82 for predicting no change", "least_change_taken_as_resolved": "0.45 eV"}}}, "warnings": ["Nothing tests how far the two crystals would react in time, or whether this interface could be grown. Other faces, endings or oxygen contents can give very different values."], "caution": "Some of these results are doubtful; see the notes after them.", "substrate": {"formula": "ScGe2", "space_group": "Cmcm", "lattice_lengths_A": [3.868, 14.955, 3.777], "face": "(010)", "cells_in_the_ending": 1, "outer_planes_before_relaxing": "Sc, Ge at 0.7 Å, Ge at 2.4 Å", "on_the_relaxed_bare_face": "each element's outermost atom lies at a depth of 0.0 Å for Sc and 0.3 Å for Ge", "bare_work_function_eV": 2.85}, "film": {"formula": "Ir2Si", "space_group": "Pnma", "lattice_lengths_A": [5.265, 3.976, 7.646], "face": "(100)", "cells_in_the_ending": 1, "outer_planes_before_relaxing": "Ir₂, IrSi at 1.1 Å, IrSi at 1.8 Å, Ir₂ at 2.8 Å", "on_the_relaxed_bare_face": "each element's outermost atom lies at a depth of 0.0 Å for Si and 0.3 Å for Ir", "note": "The lattice lengths are the unstrained crystal's, and the bare levels the strained film's.", "bare_work_function_eV": 4.96}, "fit": "1 cell of Ir₂Si(100) on 2 of ScGe₂(010), with [010] along [100], in 29.2 Å² and 54 atoms; the film is strained by −1.2% and −2.7% in the plane and +2.4% along its normal", "values": {"work_of_separation_J_per_m2": 4.63, "shortest_distance_across_A": 2.49, "contact_potential_eV": 2.1}, "standard_errors": {}, "definitions": {"work_of_separation_J_per_m2": "The energy to part the interface into two relaxed slabs, with the film still strained.", "shortest_distance_across_A": "The shortest distance between an atom of the substrate and one of the film.", "contact_potential_eV": "The film's work function less the substrate's, on the bare faces that join."}, "search": ["the learned potential PET-MAD, with D3's dispersion, relaxed 48 placings of 6 pairs of endings, and has a work of separation of 4.84 J/m² for this one", "ScGe₂ ends, before relaxing and in one cell of its face, in Sc, Ge at 0.7 Å, Ge at 2.4 Å", "Ir₂Si ends, before relaxing and in one cell of its face, in Ir₂, IrSi at 1.1 Å, IrSi at 1.8 Å, Ir₂ at 2.8 Å"], "other_endings": ["in the same DFT with ScGe₂ ending in Ge₂, Sc at 2.2 Å, Ge at 2.9 Å, which ranks 0.20 J/m² behind: contact potential −0.19 eV and work of separation 4.44 J/m², with a bare work function of 5.14 eV for ScGe₂ and Ir–Ge nearest across (its joined cell's furthest atom, of Ge, moved 0.63 Å; less sure, for a rearranged bare slab)", "in the same DFT with Ir₂Si ending in Ir, IrSi at 0.8 Å, IrSi at 1.5 Å, Ir₂ at 2.5 Å (the cut goes through a plane of Ir₂, and leaves it partly filled, with Ir), which ranks 0.47 J/m² behind: contact potential +2.01 eV and work of separation 4.12 J/m², with a bare work function of 4.86 eV for Ir₂Si and Ir–Ge nearest across (its joined cell's furthest atom, of Sc, moved 0.45 Å)"], "bonding": "shortest distance across 2.49 Å (Ir–Ge, the film's atom first); contacts within 1.17 times their covalent radii and 0.7 Å of both atoms' shortest: Ir–Ge 10.3 per nm² at 2.49–2.54 Å, Ir–Sc 24.0 per nm² at 2.52–3.11 Å, Si–Sc 10.3 per nm² at 2.81–3.18 Å", "structure": {"cell_A": [[0.0, 3.868, 0.0], [-7.555, 0.0, 0.0], [0.0, 0.0, 40.32]], "symbols": "Ge Ge Sc Ge Ge Sc Ge Ge Sc Ge Ge Sc Ge Ge Sc Ge Ge Sc Ge Ge Sc Ge Ge Sc Ir Si Si Ir Ir Ir Ir Si Si Ir Ir Ir Ir Si Si Ir Ir Ir Ir Si Si Ir Ir Ir Ir Si Si Ir Ir Ir", "substrate_atoms": 24, "positions_from_the_learned_potential_A": [[-2.83, 1.93, 6.88], [-0.94, 0.01, 6.89], [-0.95, 1.93, 9.15], [-2.83, 0.0, 9.74], [-0.94, 3.87, 11.46], [-2.83, 1.93, 12.15], [-2.83, 3.87, 14.33], [-0.94, 1.93, 14.37], [-0.94, 3.87, 16.47], [-2.65, 1.93, 17.44], [-0.93, 1.93, 19.4], [-3.08, 3.86, 19.69], [-6.61, 1.93, 6.88], [-4.72, 0.01, 6.89], [-4.72, 1.93, 9.15], [-6.61, 0.0, 9.74], [-4.72, 3.87, 11.46], [-6.61, 1.93, 12.15], [-6.61, 3.87, 14.33], [-4.72, 1.93, 14.37], [-4.73, 3.87, 16.56], [-6.77, 1.93, 17.41], [-4.72, 1.93, 18.73], [-6.28, 3.86, 19.78], [-6.05, 3.86, 33.44], [-3.67, 3.87, 33.35], [-7.49, 1.93, 33.16], [-2.36, 1.93, 32.72], [-4.94, 1.93, 31.91], [-0.64, 3.86, 31.73], [-3.29, 3.86, 30.87], [-5.89, 3.86, 30.86], [-1.94, 1.93, 30.35], [-7.07, 1.93, 30.04], [-4.33, 1.93, 29.26], [-1.23, 3.86, 29.01], [-6.03, 3.86, 28.29], [-3.58, 3.86, 28.02], [-7.35, 1.93, 27.63], [-2.26, 1.93, 27.36], [-5.03, 1.91, 26.62], [-0.53, 3.86, 26.36], [-3.33, 3.86, 25.6], [-5.77, 3.85, 25.32], [-2.07, 1.92, 24.86], [-7.06, 1.92, 24.68], [-4.41, 1.92, 23.93], [-1.22, 3.86, 23.76], [-6.13, 3.86, 22.87], [-3.75, 3.86, 22.42], [-7.28, 1.93, 22.04], [-2.33, 1.92, 22.25], [-4.89, 1.93, 21.2], [-0.91, 3.86, 21.07]], "relaxed_positions_A": [[-2.83, 1.93, 6.88], [-0.94, 0.01, 6.89], [-0.95, 1.93, 9.15], [-2.83, 0.0, 9.74], [-0.94, 3.87, 11.46], [-2.83, 1.93, 12.15], [-2.83, 3.87, 14.33], [-0.94, 1.93, 14.37], [-0.93, 3.87, 16.47], [-2.64, 1.93, 17.47], [-0.94, 1.93, 19.45], [-3.07, 3.86, 19.72], [-6.61, 1.93, 6.88], [-4.72, 0.01, 6.89], [-4.72, 1.93, 9.15], [-6.61, 0.0, 9.74], [-4.72, 3.87, 11.46], [-6.61, 1.93, 12.15], [-6.61, 3.87, 14.33], [-4.72, 1.93, 14.37], [-4.73, 3.87, 16.6], [-6.78, 1.93, 17.46], [-4.72, 1.93, 18.77], [-6.28, 3.86, 19.81], [-6.06, 3.87, 33.51], [-3.68, 3.87, 33.41], [-7.5, 1.93, 33.23], [-2.38, 1.94, 32.79], [-4.95, 1.93, 31.97], [-0.66, 3.87, 31.8], [-3.3, 3.87, 30.93], [-5.9, 3.87, 30.93], [-1.96, 1.93, 30.41], [-7.09, 1.93, 30.1], [-4.34, 1.93, 29.33], [-1.24, 3.86, 29.07], [-6.05, 3.87, 28.36], [-3.59, 3.87, 28.09], [-7.37, 1.93, 27.69], [-2.27, 1.93, 27.42], [-5.05, 1.92, 26.69], [-0.53, 3.87, 26.41], [-3.36, 3.86, 25.65], [-5.77, 3.86, 25.36], [-2.05, 1.93, 24.95], [-7.07, 1.93, 24.72], [-4.39, 1.93, 23.98], [-1.22, 3.86, 23.8], [-6.14, 3.86, 22.91], [-3.76, 3.86, 22.45], [-7.29, 1.93, 22.12], [-2.33, 1.93, 22.27], [-4.9, 1.93, 21.26], [-0.89, 3.86, 21.1]], "largest_force_eV_per_A": 0.028}, "notes_on_the_results": {"warnings": ["Alone, the slab of Ir₂Si has rearranged, moving an atom of Si by 1.7 Å. Its bare levels are that slab's, and the work is measured against it."]}, "run_times": ["structure search with the learned potential PET-MAD and D3 (54 atoms): 128 s on 16 vCPUs (Intel Xeon).", "r²SCAN+rVV10 relaxation of a slab in our DFT code, 7 runs (24 to 54 atoms): 30 to 99 s each on 16 vCPUs (AMD EPYC, Intel Xeon).", "r²SCAN+rVV10 single point of a slab in our DFT code, 7 runs (24 to 54 atoms): 14 to 99 s each on 16 vCPUs (AMD EPYC, Intel Xeon)."]}